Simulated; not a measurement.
{"formula": "TlBiCdCl6", "space_group": "P-31c", "property": "orbital make-up of the electronic states", "method": {"name": "r²SCAN+rVV10, with Löwdin's projections of the states", "program": "our DFT code", "known_error": "In our tests on 61 crystals, our DFT code and VASP agreed within 0.05 eV on a centre and 1 point on a share nine times in ten, but another choice of orbitals often changes a share by 10 to 60% of itself, and typically moves a centre by 0.1 eV, or by 0.3 for an early metal's d and 0.7 for a metal's p."}, "notes": ["Our DFT code projects the states on free atoms' orbitals, made orthogonal by Löwdin's method, and our own script averages over energy, so counts and shares are approximate.", "A shell's centre is the mean energy of the middle 80% of its filled states, over all its element's atoms, and its marks are the means around their 10% and 90% points. Its count includes its share of the bonds, so a formally empty shell has one too.", "In our tests against measurement (in arXiv:1505.05245 and arXiv:2007.11150), r²SCAN put the d states of Zn and Cd 1.6 to 3.2 eV too high.", "Energies are from the valence-band top, and states are counted down to −17 eV. A shell may have gaps between its marks, so its centre is a mean and needn't be a level. Weight in a distant band can pull a mark far out, and the centre too.", "The shares of the highest filled and the lowest empty state are means over any states that are degenerate with them. Those within 0.3 eV can differ, since a flatter band nearby can outweigh that state.", "The rest of the states lies in shells that aren't named, such as most elements' outer s, or in no orbital, as between the atoms. Most metals' empty p shells aren't projected on, so their neighbours' counts and shares take in part of that weight.", "These states are calculated without spin–orbit coupling, which would split Bi 6p and Tl 6p.", "The remaining notes are on the crystal's structure and ground state.", "Without spin–orbit coupling, the gap in r²SCAN+rVV10 of a compound of Pb, Bi or Po can be far wider than the real one, as it is in PbTe and Bi₂Te₃.", "With spin–orbit coupling a gap in r²SCAN+rVV10 is usually too narrow, so it needn't be nearer the real one than the gap without."], "values": {"filled_shells": {"Tl 6s": {"electrons_per_atom": 2.0, "centre_eV": -2.83, "lower_mark_eV": -4.5, "upper_mark_eV": -0.3}, "Tl 6p": {"electrons_per_atom": 0.7, "centre_eV": null, "lower_mark_eV": null, "upper_mark_eV": -1.5}, "Bi 6s": {"electrons_per_atom": 2.0, "centre_eV": -9.14, "lower_mark_eV": -13.1, "upper_mark_eV": -1.7}, "Bi 6p": {"electrons_per_atom": 1.8, "centre_eV": null, "lower_mark_eV": null, "upper_mark_eV": -2.8}, "Cd 4d": {"electrons_per_atom": 10.0, "centre_eV": -7.15, "lower_mark_eV": -7.3, "upper_mark_eV": -6.7}, "Cl 3p": {"electrons_per_atom": 5.5, "centre_eV": -2.06, "lower_mark_eV": -3.9, "upper_mark_eV": -1.0}}, "shares_within_0.3_eV_of_the_valence_band_top_percent": {"Cl 3p": 67, "Tl 6s": 25, "Bi 6s": 6, "Cd 4d": 1, "the rest": 1}, "shares_within_0.3_eV_of_the_conduction_band_bottom_percent": {"Bi 6p": 52, "Cl 3p": 17, "Tl 6p": 17, "the rest": 14}, "shares_of_the_highest_filled_state_percent": {"Cl 3p": 69, "Tl 6s": 19, "Bi 6s": 10, "the rest": 1}, "shares_of_the_lowest_empty_state_percent": {"Bi 6p": 54, "Tl 6p": 18, "Cl 3p": 15, "the rest": 13}}, "structure": {"cell": {"a": 6.959, "c": 13.287}, "sites": [["Tl", "2b", 0, 0, 0], ["Bi", "2c", "1/3", "2/3", 0.25], ["Cd", "2d", "2/3", "1/3", 0.25], ["Cl", "12i", 0.0096, 0.3785, 0.6343]], "relaxed_in": "r²SCAN+rVV10", "starting_structure": "a calculated one from the Alexandria database"}, "ground_state": {"method": "r²SCAN+rVV10", "program": "our DFT code", "energy_above_hull_meV_per_atom": 31, "magnetic_order": "none"}, "notes_on_the_results": {"notes": ["Part of Tl 6p lies far down, among the s bands, which pull its lower mark down to −14.6 eV, and can pull its centre too, which comes out at −5.27 eV, so neither is given as a value.", "Part of Bi 6p lies far down, among the s bands, which pull its lower mark down to −14.5 eV, and can pull its centre too, which comes out at −4.89 eV, so neither is given as a value."]}, "run_times": {"this_property": ["Our DFT code, r²SCAN+rVV10 single point with density of states (18 atoms, 48 k-points, 405-point k-mesh for the density of states): 17 s on 16 vCPUs (AMD EPYC)."]}}